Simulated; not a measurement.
{"formula": "C13H21NO2S2", "space_group": "P2_1", "property": "spin–orbit splittings at the band edges", "method": {"name": "r²SCAN with spin–orbit coupling", "program": "dft", "known_error": "In our tests on 11 semiconductors with no atom heavier than tellurium, r²SCAN's split-off energies were typically 5% under the measured ones (in Carrier and Wei, arXiv:cond-mat/0403409), while its gaps are usually too narrow, and its spin splittings have had only one test against measurement (Sakano et al., arXiv:1205.3005)."}, "notes": ["The bands, and so the gap, were made self-consistent with spin–orbit coupling, with no atom moved.", "Coordinates of k are in the reciprocal axes of the conventional cell.", "The remaining notes are on the crystal's structure and ground state.", "In a crystal of molecules, the gap in r²SCAN+rVV10 was typically 35 to 45% narrower than by G₀W₀ in our tests."], "values": {"r²SCAN_gap_without_the_coupling_eV": 4.21, "r²SCAN_gap_with_the_coupling_eV": 4.21, "valence_top_at": "near k = (0.5, 0.17, −0.33)", "conduction_bottom_at": "zone-boundary point k = (0, 0, 0.5)", "valence_spin_splitting_meV": 0, "valence_spin_splitting_coefficient_α_eV_Å": "under 0.05", "conduction_spin_splitting_meV": 0, "conduction_spin_splitting_coefficient_α_eV_Å": "under 0.05"}, "structure": {"cell": {"a": 7.529, "b": 9.038, "c": 10.824, "beta": 109.84}, "sites": [["C", "2a", 0.0313, -0.0046, 0.1356], ["C", "2a", 0.0548, 0.4906, 0.6291], ["C", "2a", 0.1037, 0.9464, 0.0274], ["C", "2a", 0.1263, 0.0611, 0.3748], ["C", "2a", 0.139, 0.4024, 0.8633], ["C", "2a", 0.1889, 0.9898, 0.2688], ["C", "2a", 0.1808, 0.4233, 0.7375], ["C", "2a", 0.3182, 0, 0.7876], ["C", "2a", 0.3407, 0.3996, 0.589], ["C", "2a", 0.3458, 0.3728, 0.7144], ["C", "2a", 0.3955, 0.7923, 0.662], ["C", "2a", 0.3797, 0.5068, 0.2662], ["C", "2a", 0.4765, 0.9106, 0.7666], ["H", "2a", 0.0087, 0.4572, 0.0685], ["H", "2a", 0.0164, 0.6103, 0.886], ["H", "2a", 0.105, 0.1805, 0.3564], ["H", "2a", 0.1036, 0.2855, 0.8708], ["H", "2a", 0.2192, 0.0203, 0.0275], ["H", "2a", 0.2346, 0.0512, 0.472], ["H", "2a", 0.2287, 0.8743, 0.2945], ["H", "2a", 0.2609, 0.7811, 0.0065], ["H", "2a", 0.2148, 0.9275, 0.8069], ["H", "2a", 0.2462, 0.0624, 0.698], ["H", "2a", 0.3137, 0.0454, 0.2613], ["H", "2a", 0.2622, 0.44, 0.2731], ["H", "2a", 0.3083, 0.7138, 0.6924], ["H", "2a", 0.306, 0.8444, 0.5711], ["H", "2a", 0.3221, 0.5941, 0.1941], ["H", "2a", 0.3705, 0.08, 0.8672], ["H", "2a", 0.3828, 0.5252, 0.9732], ["H", "2a", 0.4457, 0.3732, 0.545], ["H", "2a", 0.4482, 0.5588, 0.362], ["H", "2a", 0.4644, 0.3203, 0.7881], ["H", "2a", 0.5069, 0.7309, 0.6408], ["O", "2a", 0.1683, 0.7977, 0.0502], ["O", "2a", 0.4432, 0.7243, 0.9478], ["N", "2a", 0.3046, 0.4347, 0.98], ["S", "2a", 0.136, 0.4877, 0.4986], ["S", "2a", 0.3985, 0.3018, 0.0833]], "relaxed_in": "r²SCAN+rVV10", "starting_structure": "a measured one from the Crystallography Open Database"}, "ground_state": {"method": "r²SCAN+rVV10", "program": "dft", "energy_above_hull_meV_per_atom": 146, "magnetic_order": "none"}, "notes_on_the_results": {"notes": ["Without the coupling, neither edge is a threefold level that lies clear of the other bands, so no split-off energy is given.", "Spins at the valence edge: the band's two branches lie within 1 meV of each other. Near the zone-boundary point k = (0.5, 0, −0.5) they have no splitting that is linear in k, or one with a coefficient under 0.05 eV Å.", "Spins at the conduction edge: the band's two branches lie within 1 meV of each other. Near the zone-boundary point k = (0, 0, 0.5) they have no splitting that is linear in k, or one with a coefficient under 0.05 eV Å.", "The remaining notes are on the crystal's structure and ground state.", "Its volume ends 6% smaller than in the measured structure from which it began. The calculation leaves out thermal and zero-point expansion."]}, "run_times": {"this_property": ["r²SCAN single point, 2 runs (78 atoms): 15 s (60 k-points) and 23 s (20 k-points) on 16 vCPUs.", "r²SCAN single point with band energies, 2 runs (78 atoms, 20 k-points): 77 s (bands at 46 k-points) and 94 s (bands at 63 k-points) on 16 vCPUs (Intel Xeon).", "r²SCAN+SOC single point with band energies (78 atoms, 20 k-points, with a search for the band edges over many further k-points): 5.2 min on 16 vCPUs (Intel Xeon).", "Together these used 2.3 vCPU-hours."]}}